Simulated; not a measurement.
{"formula": "Cd4BeTe5", "space_group": "I-4", "property": "refractive index and optical absorption", "method": {"name": "r²SCAN with spin–orbit coupling, by independent particles, with the shift that would give HSE06's gap without the coupling, and without excitons, local fields or phonons", "program": "dft", "known_error": "In our tests it missed 15 measured gaps of compounds of Tl, Pb or Bi by 0.4 eV on average, mostly too low, and eight refractive indices were 4% too high."}, "notes": ["Each transition is smeared by 0.1 eV, which limits how well an onset is placed.", "The onsets share the error of HSE06's gap. In our tests on 150 semiconductors to which it gave 1 to 4 eV, HSE06 missed the measured gap by 0.3 eV on average, and was up to about 1 eV too narrow in ionic ones.", "The remaining notes are on the crystal's structure and ground state.", "The gap in r²SCAN+rVV10 is typically 20 to 30% too narrow, by our tests.", "With spin–orbit coupling a gap in r²SCAN+rVV10 is usually too narrow, so it needn't be nearer the real one than the gap without."], "caution": "Some of these results are doubtful; see the notes after them.", "structure": {"cell": {"a": 9.977, "c": 6.362}, "sites": [["Cd", "8g", 0.1027, 0.2914, 0.4993], ["Be", "2a", 0, 0, 0], ["Te", "2c", 0, 0.5, 0.25], ["Te", "8g", 0.0872, 0.817, 0.7801]], "relaxed_in": "r²SCAN+rVV10", "starting_structure": "a calculated one, made by putting other elements into a structure from the Materials Project or the Crystallography Open Database and relaxing it with the learned potential PET-OMat"}, "values": {"refractive_index_at_long_wavelengths": 2.69, "electronic_permittivity": 7.25, "refractive_index_at_589_nm": 3.01, "refractive_index_at_589_nm_by_polarisation": {"across c": 3.01, "along c": 3.02}, "birefringence_at_long_wavelengths": 0.014, "birefringence_at_589_nm": 0.008, "abbe_number": null, "onset_of_direct_absorption_at_1_per_μm_eV": 1.85, "onset_above_band_gap_eV": 0.13, "onset_of_direct_absorption_at_10_per_μm_eV": 2.97, "direct_absorption_at_589_nm_per_μm": 3.0, "efficiency_of_an_ideal_solar_cell_0.5_μm_thick_by_direct_absorption_percent": 24.7}, "ground_state": {"method": "r²SCAN+rVV10", "program": "dft", "energy_above_hull_meV_per_atom": 11, "magnetic_order": "none"}, "notes_on_the_results": {"notes": ["Every transition is moved up by 0.35 eV, which without the coupling would make the least direct gap 1.98 eV, as in HSE06. The coupling narrows r²SCAN's least direct gap by 0.27 eV, to 1.37 eV, which the shift makes 1.72 eV. It narrows r²SCAN's band gap by 0.27 eV, and the same change turns the 1.98 eV in HSE06 into 1.72 eV.", "The polarisations' onsets lie close together: their spread, from where one reaches 1 per μm to where all do, is 0.02 eV.", "Up to 9 eV, the mean ε₂, smoothed, has a peak of 14 at 5.0 eV.", "Light of 589 nm lies above the direct gap, so the index there is the real part of a complex one, which we haven't tested and which can change fast with the wavelength. The mean index rises by 0.1294 from 656 to 486 nm, for an Abbe number of 15.5, which doesn't count, since the crystal absorbs at or near those wavelengths.", "Sunlight (AM1.5G) offers 22.0 mA/cm² above the band gap of 1.72 eV, of which a film 500 nm thick on a mirror, with no reflection at its front, absorbs 19.0. With only the radiative loss of a perfect absorber with that gap, a film's efficiency would be 24.7%.", "Without the coupling, by the same functional and shift, absorption would reach 1 per μm at 2.07 eV, which is 0.09 eV above its band gap of 1.98 eV; at 589 nm the absorption would be 2.0 per μm and the index 3.08; a film's efficiency would be 20.9%."]}, "run_times": {"this_property": ["r²SCAN single point, 2 runs (10 atoms): 14 s (32 k-points) and 29 s (160 k-points) on 4 vCPUs (Intel Xeon).", "r²SCAN single point with band energies, 2 runs (10 atoms, 32 k-points): 9 s (bands at 3 k-points) and 16 s (bands at 45 k-points) on 4 vCPUs (Intel Xeon 6975P-C).", "HSE06 single point (10 atoms, 45 k-points): 16 s on 16 vCPUs (AMD EPYC).", "r²SCAN+SOC single point with band energies (10 atoms, 32 k-points, with a search for the band edges over many further k-points): 62 s on 4 vCPUs (Intel Xeon Platinum 8488C).", "r²SCAN+SOC single point with independent-particle optics (10 atoms, 81 k-points, 2,187-point k-mesh for the optics, 112 empty bands): 15 min on 32 vCPUs (AMD EPYC).", "r²SCAN single point with independent-particle optics (10 atoms, 81 k-points, 2,187-point k-mesh for the optics, 56 empty bands): 4.3 min on 16 vCPUs (Intel Xeon).", "r²SCAN single point with independent-particle optics (10 atoms, 48 k-points, 56 empty bands): 10 min on 4 vCPUs (AMD EPYC).", "Together these used 9.8 vCPU-hours."]}}